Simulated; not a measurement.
{"formula": "DyAgTe2", "space_group": "P-42_1m", "property": "piezoelectric response", "method": {"name": "r²SCAN+rVV10, from the Berry phases and stresses of strained cells, the Born charges and the vibrations at Γ, at 0 K, with the response to a field in r²SCAN", "program": "our DFT code", "known_error": "In our tests of r²SCAN on three crystals like wurtzite, d₃₃ was 2 to 20% from the measured one, and a soft crystal's coefficients, or those whose electrons' and atoms' parts largely cancel, can be much further off; none of those tests used our PAW files with 4f in the core."}, "notes": ["The coefficients are the independent ones of one domain, in Voigt's notation, with x along a and y in the plane of a and b. e is for a held strain, and d for a free crystal. Both change sign in the inverted crystal.", "The values leave out spin–orbit coupling.", "The remaining notes are on the crystal's structure and ground state.", "Dy is calculated as trivalent, with its 4f electrons held in the core, so their moment and levels are left out. Its PAW file is pslibrary's, regenerated with an added f projector that was set by agreement with VASP.", "r²SCAN+rVV10 puts Cu's and Ag's filled d levels too high, so such a compound's gap is typically 0.6 to 1.1 eV too narrow, and can close.", "The ground state's values with spin–orbit coupling are our DFT code's without it, plus the changes that VASP finds in r²SCAN, since our DFT code can't add it with our PAW files that hold 4f electrons in the core."], "caution": "The crystal's structure or ground state is in some doubt; see the notes after the results.", "values": {"largest_longitudinal_e_C_per_m2": 0.32, "largest_longitudinal_d_pC_per_N": 4.4, "largest_shear_d_pC_per_N": 15.4, "size_of_hydrostatic_d_pC_per_N": 0.0, "largest_longitudinal_g_mV_m_per_N": 27.7, "largest_thickness_coupling_k2_percent": 0.7, "largest_shear_thickness_coupling_k2_percent": 2.4, "largest_clamped_film_e31f_C_per_m2": 0.61, "largest_harvesting_figure_GPa": 2.5, "e_C_per_m2": {"e14": -0.11, "e36": -0.61}, "d_pC_per_N": {"d14": -3.9, "d36": -15.4}, "elastic_constants_GPa": {"C11": 71.1, "C12": 34.3, "C13": 39.5, "C33": 65.8, "C44": 28.2, "C66": 39.7}}, "structure": {"cell": {"a": 7.088, "c": 4.623}, "sites": [["Ag", "2a", 0, 0, 0], ["Dy", "2c", 0, 0.5, 0.1953], ["Te", "4e", 0.203, 0.703, 0.7096]], "relaxed_in": "r²SCAN+rVV10", "starting_structure": "a calculated one from the Materials Project"}, "ground_state": {"method": "r²SCAN+rVV10", "program": "our DFT code", "energy_above_hull_meV_per_atom": 0, "magnetic_order_without_4f_moments": "none"}, "notes_on_the_results": {"notes": ["The longitudinal e is largest in size along (x, y, z) = (0.58, 0.58, 0.58), at −0.32 C/m². Of that, −0.12 comes from the electrons with the atoms held, and −0.20 from the atoms' shifts, to which the vibration at 145 cm⁻¹ (66% Te and 32% Dy, by kinetic energy) gives −0.18.", "A plate's most nearly longitudinal thickness vibration has a coupling k² of up to 0.7%, with the plate's normal along (x, y, z) = (0.55, 0.55, 0.63). Along it, the static permittivity with the cell held is 17.7, and the stiffness against stretching is 90 GPa. A shear thickness vibration's k² is up to 2.4%, with the normal along (x, y, z) = (0.67, 0.00, 0.74). Its motion is along (x, y, z) = (0.00, 1.00, 0.00), with an e of 0.36 C/m² in size and a stiffness at zero field of 33.4 GPa. The static permittivity along that normal is 17.4.", "In a film that its substrate holds in the plane, the transverse coefficient e₃₁,f, which is the charge on its faces for a stretch in the plane, is up to 0.61 C/m² in size, with the film's normal along c. With that normal, e₃₁,f is −0.61 C/m² for a stretch along (x, y, z) = (0.71, 0.71, 0.00), against +0.61 for one across that. Of the −0.61, −0.25 comes from the electrons with the atoms held, and −0.36 from the atoms' shifts, to which the vibration at 117 cm⁻¹ (49% Te and 48% Dy, by kinetic energy) gives −0.28. The harvesting figure e₃₁,f²/ε is up to 2.5 GPa, with the normal along c, where the film's relative permittivity is 16.8.", "In size, the largest longitudinal d is 4.4 pC/N, along (x, y, z) = (0.58, 0.58, 0.58). The largest voltage coefficient g of a plate with electrodes on its faces, which is d over the free crystal's permittivity, both along its normal, is 27.7 mV m/N, along (x, y, z) = (0.58, 0.58, 0.58). The largest shear coefficient of any cut is 15.4 pC/N in size, with the field along c, and the shear in the plane normal to the field. The crystal isn't polar, so an equal pressure on all sides gives no polarisation.", "The remaining notes are on the crystal's structure and ground state.", "Learned potentials relaxed some other structures of this formula and put them higher, and DFT didn't calculate them, so one may still be lower."]}, "run_times": {"this_property": ["Our DFT code, r²SCAN+rVV10 finite-difference Γ-point phonons with their ground state (8 atoms, 90 k-points): 91 s on 16 vCPUs (AMD EPYC).", "Our DFT code, r²SCAN DFPT permittivity and Born charges with their ground state (8 atoms, 90 k-points, 1,400-point k-mesh for the field's response in a reduced basis): 2.6 min on 16 vCPUs (AMD EPYC).", "Our DFT code, r²SCAN+rVV10 single point with Berry-phase polarisation, 5 runs (8 atoms, 175 k-points): 22 to 38 s each on 4 vCPUs (Intel Xeon), summing to 2.5 min.", "Together these used 76 vCPU-minutes."]}}